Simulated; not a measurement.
{"formula": "YMn2Se4", "space_group": "Cmcm", "property": "plasma frequency and Fermi velocity", "method": {"name": "r²SCAN", "program": "The DFT code and BoltzTraP2 26.3.1", "known_error": "In our tests on 28 metals, its plasma frequencies missed the measured ones by 13% in the median and were mostly too high, most of all in the magnets Fe and FeSn, at 1.7 and 2.6 times the measured."}, "notes": ["BoltzTraP2 interpolated the bands from 2294 irreducible k-points. The sums over the Fermi surface are at 300 K, without spin–orbit coupling. The plasma frequency is Drude's, unscreened. All electrons are taken to have one mean free path λ, which isn't calculated. Correlations that make electrons heavier are left out.", "These are the figures of the magnetic order that is given, and can change much with that order.", "The remaining notes are on the crystal's structure and ground state.", "Without a U, r²SCAN can turn an insulating sulfide or selenide with moments into a metal, as r²SCAN did GaV₄S₈ in our tests, though most such metals had no gap in HSE06 either.", "r²SCAN can give a metal moments that are too large, or that the real one lacks, and can choose the wrong order."], "structure": {"cell": {"a": 3.865, "b": 12.644, "c": 12.604}, "sites": [["Y", "4c", 0, 0.1122, 0.25], ["Mn", "8f", 0, 0.3674, 0.066], ["Se", "4a", 0, 0, 0], ["Se", "4c", 0, 0.4483, 0.25], ["Se", "8f", 0, 0.2769, 0.6148]], "relaxed_in": "r²SCAN", "starting_structure": "a calculated one from the Alexandria database"}, "values": {"plasma_frequency_eV": 1.98, "rms_fermi_velocity_1e5_m_per_s": 3.39, "resistivity_times_mean_free_path_1e-16_ohm_m2": 45.9, "lowest_plasma_frequency_eV": 1.63, "highest_plasma_frequency_eV": 2.23, "resistivity_times_mean_free_path_along_best_axis_1e-16_ohm_m2": 38.3, "resistivity_times_mean_free_path_along_worst_axis_1e-16_ohm_m2": 59.2, "spin_polarisation_of_current_percent": 100}, "ground_state": {"method": "r²SCAN", "program": "dft", "energy_above_hull_meV_per_atom": 34, "magnetic_order": "ferromagnetic"}, "notes_on_the_results": {"notes": ["The plasma frequency is 2.23 eV along c, 2.03 along a and 1.63 along b, with a root mean square of 1.98.", "The resistivity times λ is 38.3 × 10⁻¹⁶ Ω m² along c, 44.7 along a and 59.2 along b, with a harmonic mean of 45.9.", "The mean plasma frequency is 1.98 eV for the majority spin and 0.00 eV for the minority spin, which add in squares. In these sums the two spins have 0.29 and 0.00 states per eV and atom. With one relaxation time, the current's spin polarisation is 100%, in favour of the majority spin."]}, "run_times": {"this_property": ["r²SCAN single point with band energies, 14 runs (14 atoms, 324 k-points, spin-polarised): from 44 s (bands at 459 k-points) to 2.4 min (bands at 320 k-points) on 16 vCPUs, summing to 17 min.", "BoltzTraP2, band interpolation and Boltzmann transport, 5 runs (14 atoms): from 2 s (7 bands, 54 irreducible k-points) to 28 s (8 bands, 2,294 irreducible k-points) on 4 vCPUs (Intel Xeon), summing to 42 s.", "Together these used 4.6 vCPU-hours."]}}